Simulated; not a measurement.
{"formula": "Al2Cr4Se9", "space_group": "P-3c1", "property": "a calculation that gave no result", "of": {"calculation": "magnetocrystalline anisotropy", "settings": {"functional": "r2SCAN", "self-consistent": false}}, "method": {"name": "magnetocrystalline anisotropy, for the crystal as relaxed in r²SCAN", "program": "dft"}, "notes": ["The remaining notes are on the crystal's structure and ground state.", "r²SCAN can choose the wrong magnetic order, or give one to a crystal that really has none."], "caution": "The crystal's structure or ground state is in some doubt; see the notes after the results.", "structure": {"cell": {"a": 6.386, "c": 17.167}, "sites": [["Al", "4c", 0, 0, 0.1531], ["Cr", "4d", "1/3", "2/3", 0.012], ["Cr", "4d", "1/3", "2/3", 0.321], ["Se", "6f", 0.3083, 0, 0.25], ["Se", "12g", 0.0257, 0.3593, 0.9168]], "relaxed_in": "r²SCAN", "starting_structure": "a calculated one from the Alexandria database"}, "ground_state": {"method": "r²SCAN", "program": "dft", "energy_above_hull_meV_per_atom": 66, "magnetic_order": "ferromagnetic"}, "notes_on_the_results": {"notes": ["The anisotropy is not settled, since spin–orbit coupling cants the spins or mixes the levels too strongly for second variation to hold. Second variation gives K = 1.38 MJ/m³, which isn't given as a value. Spin–orbit coupling is added to the collinear state by second variation. In r²SCAN the spin moments within atomic spheres are Al 0.04, Cr1 2.93, Cr2 2.93, Se1 −0.09, Se2 −0.10 μB. The net spin moment gives μ₀M = 0.46 T. Without spin–orbit coupling, and on a rough k-mesh, the gap is about 0.4 eV. The finest k-mesh has 972 points, with 319 empty bands and a smearing of 0.05 eV.", "The remaining notes are on the crystal's structure and ground state.", "The gap depends on the magnetic order: on the k-points of the final runs in r²SCAN, an order with opposed spins at +15.2 meV per Cr has a gap about 0.5 eV wider than the given order's.", "Without a U, the gap in r²SCAN of a compound with moments on an open d shell can be several times too narrow."]}, "run_times": {"this_calculation": ["r²SCAN single point with force-theorem magnetic anisotropy, 3 runs (30 atoms, 36 k-points, spin-polarised): from 3.3 min to 30 min (972-point k-mesh for the non-self-consistent bands) on 16 vCPUs (Intel Xeon), summing to 43 min.", "pymatgen, Ewald sums of magnetic dipoles: 1 s on 4 vCPUs (AMD EPYC).", "Together these used 12 vCPU-hours."]}}